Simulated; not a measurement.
{"formula": "Cs2TlWCl6", "space_group": "Fm-3m", "property": "effective masses", "method": {"name": "r²SCAN+U+rVV10 without spin–orbit coupling or phonons, as the bare bands' conductivity masses, averaged over each edge's carriers at 300 K", "program": "The DFT code and BoltzTraP2 26.3.1"}, "notes": ["The distance to the next band is the least at one k-point, among the states within 0.1 eV of the edge.", "The masses are averaged over magnetic domains.", "Spin–orbit coupling on its heavy atoms can change the masses markedly.", "The moments are held in their order, which a real crystal may have lost at 300 K. Another order, even of nearly the same energy, can halve or double a heavy mass.", "These masses can depend strongly on the U, and with the same U two codes differed by a quarter in one of our tests. Real carriers in such a crystal may hop as small polarons, which are left out.", "The remaining notes are on the crystal's structure and ground state.", "The magnetic orders were compared without spin–orbit coupling, which is strong on W, and can change which is lowest.", "r²SCAN+U+rVV10 can choose the wrong magnetic order, or give one to a crystal that really has none."], "caution": "Some of these results are doubtful; see the notes after them.", "structure": {"cell": {"a": 10.878}, "sites": [["Cs", "8c", 0.25, 0.25, 0.25], ["Tl", "4a", 0, 0, 0], ["W", "4b", 0.5, 0.5, 0.5], ["Cl", "24e", 0.2739, 0, 0]], "relaxed_in": "r²SCAN+U+rVV10 (U = 3 eV on W)", "starting_structure": "a calculated one from the Alexandria database"}, "values": {"electron_mass_mₑ": 1.1, "electron_density_of_states_mass_mₑ": 5.5, "effective_density_of_conduction_states_at_300_K_per_cm3": 3.2e+20, "distance_to_the_next_conduction_band_of_its_spin_eV": 0.0, "hole_mass_mₑ": 10, "hole_density_of_states_mass_mₑ": 13, "effective_density_of_valence_states_at_300_K_per_cm3": 1.2e+21, "distance_to_the_next_valence_band_of_its_spin_eV": 0.0}, "ground_state": {"method": "r²SCAN+U+rVV10", "program": "dft", "energy_above_hull_meV_per_atom": 10, "magnetic_order": "antiferromagnetic"}, "notes_on_the_results": {"notes": ["Two bands of one spin meet at the conduction bottom, to within 5 meV.", "The magnetic cell is twice as large as the crystal's primitive cell. That folds the bands, so the next band can be the same one, brought from another wavevector.", "The remaining notes are on the crystal's structure and ground state.", "The gap in r²SCAN+U+rVV10 may be too narrow, but a U on Mo or W can also open a gap in a crystal that is really a metal."], "on_the_method": {"known_error": "We have no test on magnets or on bands as narrow as its holes', whose masses depend strongly on the functional and the U, and whose real carriers often hop as small polarons."}}, "run_times": {"this_property": ["r²SCAN+U+rVV10 single point with band energies, 6 runs (20 atoms, 64 k-points, spin-polarised): from 11 s (bands at 16 k-points) to 70 s (bands at 320 k-points) on 16 vCPUs (AMD EPYC), summing to 5.1 min.", "BoltzTraP2, band interpolation and Boltzmann transport (20 atoms, 16 bands, 619 irreducible k-points): 13 s on 4 vCPUs (AMD EPYC).", "Together these used 83 vCPU-minutes."]}}